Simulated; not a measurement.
{"formula": "Hf3TiC2Se2", "space_group": "P3m1", "property": "electric field gradients and quadrupole couplings", "method": {"name": "r²SCAN", "program": "dft", "known_error": "In our tests on 74 crystals, 83 quadrupole couplings of various elements lay typically 10% from the measured ones, and within 25% four times in five, though small ones can be far off."}, "notes": ["The gradients are for atoms at rest. Vzz is the tensor's principal value of largest size. A coupling is the size of eQVzz/h, for the isotope's tabulated quadrupole moment Q (Stone, IAEA, INDC(NDS)-0833, 2021). A site's number counts its element's sites in the structure's order.", "Spin–orbit coupling is left out, which can move the gradients at and beside Hf. In our tests it moved some heavy elements' by next to nothing, and Bi's in Bi₂Se₃ by over half."], "values": {"sites": {"Hf1": {"Vzz_1e21_V_per_m2": 8.09, "asymmetry": 0.0, "isotope": "177Hf", "quadrupole_coupling_size_MHz": 660, "highest_NQR_line_MHz": 141}, "Hf2": {"Vzz_1e21_V_per_m2": 5.14, "asymmetry": 0.0, "isotope": "177Hf", "quadrupole_coupling_size_MHz": 419, "highest_NQR_line_MHz": 89.7}, "Hf3": {"Vzz_1e21_V_per_m2": 3.84, "asymmetry": 0.0, "isotope": "177Hf", "quadrupole_coupling_size_MHz": 313, "highest_NQR_line_MHz": 67.1}, "Ti": {"Vzz_1e21_V_per_m2": 0.88, "asymmetry": 0.0, "Vzz_axis": "along c", "isotope": "49Ti", "quadrupole_coupling_size_MHz": 5.25, "highest_NQR_line_MHz": 1.12}, "C1": {"Vzz_1e21_V_per_m2": 0.3, "asymmetry": 0.0}, "C2": {"Vzz_1e21_V_per_m2": 0.26, "asymmetry": 0.0}, "Se1": {"Vzz_1e21_V_per_m2": 6.93, "asymmetry": 0.0}, "Se2": {"Vzz_1e21_V_per_m2": 9.81, "asymmetry": 0.0}}}, "structure": {"cell": {"a": 3.402, "c": 12.196}, "sites": [["Hf", "1a", 0, 0, 0], ["Hf", "1a", 0, 0, 0.3182], ["Hf", "1b", "1/3", "2/3", 0.5132], ["Ti", "1b", "1/3", "2/3", 0.8182], ["C", "1c", "2/3", "1/3", 0.4153], ["C", "1c", "2/3", "1/3", 0.9049], ["Se", "1a", 0, 0, 0.6704], ["Se", "1b", "1/3", "2/3", 0.1599]], "relaxed_in": "r²SCAN", "starting_structure": "a calculated one from the Open Quantum Materials Database"}, "ground_state": {"method": "r²SCAN", "program": "dft", "energy_above_hull_meV_per_atom": 8, "magnetic_order": "none"}, "notes_on_the_results": {"notes": ["At Hf1, Hf2, Hf3, C1, C2, Se1 and Se2, a coarser mesh of k-points may change the gradient by up to a quarter, or by 0.04 × 10²¹ V/m² where it is small."]}, "run_times": {"this_property": ["r²SCAN single point with electric field gradients, 2 runs (8 atoms): 33 s (1,800 k-points) and 39 s (4,032 k-points) on 16 vCPUs (AMD EPYC)."]}}